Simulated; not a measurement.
{"formula": "CaAuBi", "space_group": "F-43m", "property": "phonon-limited electrical resistivity", "method": {"name": "Harmonic phonons and their coupling to the electrons by linear response in r²SCAN, without spin–orbit coupling, and then the Boltzmann equation, whose result our own script scales to the converged plasma energy", "program": "dft", "known_error": "In our tests it gave 0.35 to 1.6 times the measured resistivities of 37 compounds, and typically 0.85 times."}, "notes": ["The mesh of phonons stands for a supercell 15 Å wide. The electrons' smearing of 0.4 eV, with which the phonons were calculated, can hide a weak charge-density wave. For the sums over the Fermi surface, the phonons and their coupling were interpolated onto a much denser mesh.", "The wire is a square one along an edge of the cubic cell, whose walls scatter every electron diffusely. Wires in other directions may differ: in our two tests on cubic metals, they gave up to 7% more in NiAl, and about twice as much in ReO₃.", "Spin–orbit coupling is left out, which may matter with Au and Bi.", "In our tests on 20 superconductors, λ in r²SCAN was typically 1.5 times the value inferred from experiment."], "caution": "Some of these results are doubtful; see the notes after them.", "values": {"resistivity_300K_microohm_cm": 37, "resistivity_rise_300K_percent_per_K": 0.35, "resistivity_77K_microohm_cm": 7.6, "resistivity_of_8nm_wire_along_best_of_three_axes_300K_microohm_cm": 160, "current_weighted_mean_free_path_300K_nm": 28, "drude_lifetime_300K_fs": 45, "electronic_thermal_conductivity_by_wiedemann_franz_300K_W_per_m_K": 20, "plasma_energy_eV": 1.7, "root_mean_square_fermi_speed_1e6_m_per_s": 0.56, "states_of_both_spins_at_fermi_level_per_eV_per_atom": 0.1, "electron_phonon_coupling_lambda": 0.09, "transport_electron_phonon_coupling": 0.1, "phonon_energy_below_which_half_of_the_transport_coupling_lies_meV": 11, "phonon_energy_below_which_half_of_the_resistivity_at_77K_lies_meV": 11}, "structure": {"cell": {"a": 6.866}, "sites": [["Ca", "4a", 0, 0, 0], ["Au", "4c", 0.25, 0.25, 0.25], ["Bi", "4b", 0.5, 0.5, 0.5]], "relaxed_in": "r²SCAN+rVV10", "starting_structure": "a measured one from the Crystallography Open Database"}, "ground_state": {"method": "r²SCAN+rVV10", "program": "dft", "energy_above_hull_meV_per_atom": 0, "magnetic_order": "none"}, "notes_on_the_results": {"notes": ["The ground state is a semimetal, whose bands overlap by under 0.5 eV, so the values depend strongly on where the functional puts the bands' edges. Two such crystals that we compared with measurements got only about a third of their measured resistivities.", "The values aren't for the structure given, but for the one to which it relaxes again in r²SCAN without dispersion forces, where its volume is 1.8% larger.", "In μΩ cm, the resistivity is 1207 times the transport coupling, λ_tr, over the square of the plasma energy in eV, times 0.98 for how fully 300 K excites the phonons, and times 0.96 for the rest: the current favours the states that scatter least, and the bands change within kT of the Fermi level. The rise with temperature and the value at 77 K are by Ziman's formula, which at 77 K lay 10 to 80% above the full Boltzmann equation in our tests.", "The mean free path isn't scaled to the converged plasma energy, and its convergence with the mesh for the Fermi surface wasn't checked. With an eighth of the points on the mesh for the Fermi surface, the resistivity comes out 25% lower, and the wire's differs by 9%. The density of states on the mesh for the Fermi surface is 4% above the converged one, so λ is probably about as much too high. The figure that is given for the states at the Fermi level is the converged one, and not the mesh's. There were 2 runs, in which the phonons' mesh, the k-points and the Fermi surface's mesh stood for supercells of the following widths. At 15, 44 and 117 Å, the Fermi surface wasn't well resolved, and λ was 0.081. The run at 15, 44 and 156 Å gave this result. The phonons' own mesh wasn't refined. The phonons were calculated directly at none of the wavevectors that would double the primitive cell, so an instability there could be missed.", "The remaining notes are on the crystal's structure and ground state.", "Learned potentials relaxed some other structures of this formula and put them higher, and DFT didn't calculate them, so one may still be lower."]}, "run_times": {"this_property": ["r²SCAN single point (3 atoms, 5×5×5 k-mesh): 5 s on 4 vCPUs (AMD EPYC).", "r²SCAN relaxation, 2 runs (3 atoms): 9 s (8×8×8 k-mesh, 4 steps) and 14 s (14×14×14 k-mesh, 3 steps) on 4 vCPUs (AMD EPYC).", "r²SCAN DFPT electron–phonon coupling with its ground state, Boltzmann resistivity and Eliashberg equations, 2 runs (3 atoms, 9×9×9 k-mesh, 3×3×3 q-mesh): 9.0 min (24×24×24 fine k- and q-mesh) and 9.5 min (32×32×32 fine k- and q-mesh) on 16 vCPUs (AMD EPYC).", "Together these used 5.0 vCPU-hours."]}}